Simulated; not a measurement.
{"formula": "Er2SiO4S", "space_group": "Cmce", "property": "electric field gradients and quadrupole couplings", "method": {"name": "r²SCAN", "program": "our DFT code", "known_error": "In our tests on 74 crystals, 83 quadrupole couplings of various elements lay typically 10% from the measured ones, and within 25% four times in five, though small ones can be far off."}, "notes": ["The gradients are for atoms at rest. Vzz is the tensor's principal value of largest size. A coupling is the size of eQVzz/h, for the isotope's tabulated quadrupole moment Q (Stone, IAEA, INDC(NDS)-0833, 2021). A site's number counts its element's sites in the structure's order.", "Any hyperfine field from the 4f moments of Er is left out.", "The remaining notes are on the crystal's structure and ground state.", "Er is calculated as trivalent, with its 4f electrons held in the core, so their moment and levels are left out. Its PAW file is pslibrary's, regenerated with an added f projector that was set by agreement with VASP.", "The gap in r²SCAN is usually too narrow, but the 4f levels that are left out, above all Pr's and Tb's, can really lie inside a wide gap, and make the real one narrower still."], "values": {"sites": {"Er1": {"Vzz_1e21_V_per_m2": null}, "Er2": {"Vzz_1e21_V_per_m2": null}, "Si": {"Vzz_1e21_V_per_m2": 1.42, "asymmetry": 0.24}, "O1": {"Vzz_1e21_V_per_m2": 2.75, "asymmetry": 0.18, "Vzz_axis": "towards a neighbouring Si", "isotope": "17O", "quadrupole_coupling_size_MHz": 1.7, "highest_NQR_line_MHz": 0.507}, "O2": {"Vzz_1e21_V_per_m2": 3.59, "asymmetry": 0.49, "Vzz_axis": "towards a neighbouring Si", "isotope": "17O", "quadrupole_coupling_size_MHz": 2.22, "highest_NQR_line_MHz": 0.638}, "S": {"Vzz_1e21_V_per_m2": -2.08, "asymmetry": 0.17, "isotope": "33S", "quadrupole_coupling_size_MHz": 3.5, "highest_NQR_line_MHz": 1.76}}}, "structure": {"cell": {"a": 10.639, "b": 12.254, "c": 6.8}, "sites": [["Er", "8e", 0.25, 0.0604, 0.25], ["Er", "8f", 0, 0.1727, 0.5222], ["Si", "8e", 0.25, 0.3138, 0.25], ["O", "16g", 0.1268, 0.2359, 0.2632], ["O", "16g", 0.225, 0.1063, 0.5638], ["S", "8f", 0, 0.0083, 0.2462]], "relaxed_in": "r²SCAN", "starting_structure": "a calculated one from the Materials Project"}, "ground_state": {"method": "r²SCAN", "program": "our DFT code", "energy_above_hull_meV_per_atom": 3, "magnetic_order_without_4f_moments": "none"}, "notes_on_the_results": {"notes": ["In 10²¹ V/m², Vzz comes out as −19.7 (asymmetry 0.12) at Er1 and −14.3 (asymmetry 0.50) at Er2. That isn't given as a value, since the 4f electrons are frozen as a round shell, which leaves out their own gradient.", "By Löwdin's projections, O1's p orbital along the axis of Vzz holds 1.64 electrons, and the two across it 1.73 each on average; O2's p orbital along the axis of Vzz holds 1.64 electrons, and the two across it 1.73 each on average. These counts move charge from anions to cations, so they compare only between sites with like neighbours, and to about 0.03 electron. In our tests an imbalance of under 0.2 electron followed the gradient poorly."]}, "run_times": {"this_property": ["Our DFT code, r²SCAN single point with electric field gradients (32 atoms, 90 k-points): 15 s on 16 vCPUs (AMD EPYC).", "Our DFT code, r²SCAN single point (32 atoms, 90 k-points): 20 s on 16 vCPUs (AMD EPYC).", "Together these used 9.3 vCPU-minutes."]}}